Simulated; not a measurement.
{"formula": "KCr5S8", "space_group": "C2/m", "property": "surface energy and band edges", "of": {"face": "(0 1 0)", "termination": "KCr5S8, with KCr5S8 at 1.75 Å beneath it as cut"}, "method": {"name": "r²SCAN on a slab, with HSE06 for the band edges that are marked so", "program": "dft", "known_error": "Magnets with a gap are untested, and on ten faces of other crystals ionisation energies were on average 0.8 eV too low in r²SCAN and 0.4 eV off in HSE06, and up to 1.7 and 1.1 too low."}, "notes": ["The slab was started in the crystal's magnetic order, and no other was tried at the face.", "The band edges are the crystal's own, and leave out the face's states in the gap.", "The moments are sizes, for each element's outermost atoms, however deep those lie. Each is within a sphere whose radius is about 0.4 of its atom's shortest bond, so a change in that bond at the face changes the value by that alone.", "The cut breaks 13.4 Cr–S (2.36 to 2.52 Å) and 5.4 K–S (3.33 to 3.53 Å) bonds per nm², for the two new faces together.", "The slab's atoms weren't shaken in DFT, so any distortion that orders the orbitals at the face may have been missed. In our tests with a U on six faces whose ions have a choice of orbitals, shaking lowered two surface energies, by 12 and 23%.", "The slab is bare and stoichiometric. A learned potential (PET-OMat) chose its cut and starting positions, from which r²SCAN relaxed it, with its middle held. A reconstruction may have been missed.", "The remaining notes are on the crystal's structure and ground state.", "r²SCAN can choose the wrong magnetic order, or give one to a crystal that really has none."], "caution": "Some of these results are doubtful; see the notes after them.", "structure": {"cell": {"a": 17.772, "b": 3.489, "c": 8.675, "beta": 105.01}, "sites": [["K", "2a", 0, 0, 0], ["Cr", "2d", 0, 0.5, 0.5], ["Cr", "4i", 0.1571, 0, 0.4785], ["Cr", "4i", 0.2051, 0, 0.8327], ["S", "4i", 0.0746, 0, 0.6541], ["S", "4i", 0.2616, 0, 0.345], ["S", "4i", 0.3293, 0, 0.0141], ["S", "4i", 0.4145, 0, 0.675]], "relaxed_in": "r²SCAN", "starting_structure": "a measured one from the Crystallography Open Database", "slab": {"atoms": 252, "thickness_A": 15.7, "surface_cell": {"a": 17.35, "b": 17.77, "gamma": 105.0}}}, "values": {"surface_energy_J_per_m2": 1.03, "ionisation_energy_eV": 5.37, "electron_affinity_eV": 4.3, "ionisation_energy_hse06_eV": 5.84, "electron_affinity_hse06_eV": 3.95, "gap_at_face_eV": 0.36, "filled_surface_states_above_valence_top_eV": 0.31, "empty_surface_states_below_conduction_bottom_eV": 0.4, "tensile_surface_stress_averaged_over_directions_N_per_m": 0.1, "outer_atoms_move_out_from_slab_middle_A": {"Cr": {"least": -0.41, "greatest": -0.24}, "K": 0.12, "S": {"least": -0.05, "greatest": 0.25}}, "moment_within_spheres_of_topmost_atoms_μB": {"Cr": 2.57}, "their_moment_within_spheres_in_the_crystal_μB": {"Cr": 2.67}}, "ground_state": {"method": "r²SCAN", "program": "dft", "energy_above_hull_meV_per_atom": 0, "magnetic_order": "antiferromagnetic"}, "notes_on_the_results": {"notes": ["The surface stress isn't converged with thickness: a thinner slab gives 0.3 N/m.", "The remaining notes are on the crystal's structure and ground state.", "Against the structure on which the magnetic orders were first compared, the lowest one's relaxation strains the crystal by up to 1.4% and shifts atoms by up to 0.09 Å.", "Without a U, the gap in r²SCAN of a compound with moments on an open d shell can be several times too narrow."]}, "run_times": {"this_property": ["The learned potential PET-OMat, first guess at the structure, which DFT may not use (28 atoms): 9 s on 4 vCPUs (AMD EPYC).", "The learned potential PET-OMat, screening and relaxations of candidate slabs, 6 runs: from 7 s (at most 96 atoms) to 7.3 min (at most 200 atoms, 10 faces) on 16 vCPUs, summing to 18 min.", "r²SCAN relaxation in a fixed cell, 5 runs (spin-polarised, cell with vacuum): from 57 s (56 atoms, 6 k-points, 4 steps) to 5.8 min (112 atoms, 12 k-points, 4 steps) on 16 vCPUs (AMD EPYC), summing to 17 min.", "r²SCAN relaxation in a fixed cell, 3 runs (252 atoms, 4 k-points, spin-polarised, cell with vacuum): from 4.2 min to 11 min (both of those: 6 steps) on 32 vCPUs, summing to 20 min.", "r²SCAN single point, 13 runs (spin-polarised): from 23 s (28 atoms, 80 k-points) to 6.8 min (252 atoms, 4 k-points, cell with vacuum) on 16 vCPUs (AMD EPYC), summing to 31 min.", "r²SCAN single point, 2 runs (252 atoms, 4 k-points, spin-polarised, cell with vacuum): 6.7 to 7.1 min each on 32 vCPUs (Intel Xeon).", "r²SCAN single point with band energies, 3 runs (spin-polarised): from 10 s (28 atoms, 24 k-points, bands at 1 k-point) to 21 min (252 atoms, 4 k-points, bands at 14 k-points, cell with vacuum) on 16 vCPUs (AMD EPYC), summing to 29 min.", "r²SCAN single point with band energies, 2 runs (252 atoms, 4 k-points, bands at 10 k-points, spin-polarised, cell with vacuum): 16 to 18 min each on 32 vCPUs (Intel Xeon).", "HSE06 single point with band energies (28 atoms, 24 k-points, bands at 3 k-points, spin-polarised): 55 s on 32 vCPUs (AMD EPYC).", "HSE06 single point, 4 runs (spin-polarised, cell with vacuum): from 6.1 min (56 atoms, 6 k-points) to 14 min (168 atoms, 1 k-point) on 16 vCPUs (AMD EPYC), summing to 45 min.", "Together these used 74 vCPU-hours.", "These runs were for 4 cuts of its faces together."]}}